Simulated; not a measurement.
{"material": "amorphous Hf₀.₇Ta₀.₃O₁.₃₁N₀.₅₆ on monolayer MoS₂", "family": "amorphous insulators on monolayer channels", "design": {"channel": "MoS2", "host": "Hf", "guest": "Ta", "share": 0.3, "nitrogen": 0.3}, "what": "one periodic stack of amorphous Hf₀.₇Ta₀.₃O₁.₃₁N₀.₅₆ and monolayer MoS₂, with two interfaces", "formula": "Hf28Mo12Ta12H8N24O54S24", "method": "A stack is periodic, with one perfect trigonal prismatic sheet of 12 formula units between the two faces of a film of the insulator. The film was melted and quenched alone by the learned potential PET-MAD, with every mass set to 25 u, and four hydrogens on each face, which extra anions balance (two H₂O in an oxide). Restraints kept it within 21 Å, the anions apart, and each hydrogen on an anion near its face. That potential, with D3's dispersion, laid the sheet on the film and set the stack's height. Then r²SCAN+rVV10 relaxed its atoms for up to about eight steps at Γ, and r²SCAN at one other k-point lined up the sheet and the film's middle by the potentials at their atoms. The insulator's edges are medians over 6 cells of the glass alone, which PET-MAD quenched and r²SCAN relaxed. They are from PBE0 with 1/ε∞ of exact exchange, in one snapshot of PET-MAD's zero-point and 300 K vibrations. The sheet is cut from the 2H crystal, as r²SCAN+rVV10 relaxes that. Its edges are the free sheet's in HSE06, each moved as spin–orbit coupling moves r²SCAN's. The code is our DFT code, but for the crystal, the spin–orbit shifts and the glass's ε∞, which are VASP's.", "check_against_measurements": {"summary": "This method failed its check, against 20 barriers for holes by photoemission on MoS₂ and WS₂ of one or more layers. A change of insulator was 1.31 eV off (root mean square), where 0.5 was allowed and predicting no change gives 1.28. The values were 1.0 eV off, and the worst, one each of TiO₂ and ZnO, 2.5 eV. Three changes of channel on silica were 0.95 eV off, against 0.57. Six conduction edges by internal photoemission were from 0.4 eV too low to 1.4 eV too high. These figures are from before hydrogen was tethered to the anions in the melt. The channel's gap, which the barrier for electrons subtracts, is unchecked, as are the density, the permittivity and the bonds.", "properties": {}}, "caveats": ["The barriers rest on the dipoles of the film's faces, which the potential and the assumed amount of hydrogen set, and the standard errors leave that out. The potential feels no long-range field, and nothing keeps a film unpolarised. So a stack's barriers are for the film's middle, between faces whose own can differ by 2 eV. An insulator that is grown on a sheet may meet it quite differently, and its screening of the sheet's gap isn't included.", "A stack has a gap if r²SCAN gives it over 0.3 eV at its one k-point. The others are averaged in, and the mean is unsound if they are the majority.", "By our own rule, a cell is partly crystallised if its cations' strongest Bragg peak is over half a perfect crystal's. Glassy ones have 0.15 to 0.4 of it, and some lie between.", "The hybrid's gaps of these glasses can miss those of real films by about 2 eV either way. Silica's is 9.9 eV against a measured 8.9 (Afanas'ev and Stesmans, 2000).", "The quick quench leaves defects in some films, such as molecules of water, or silicon with under four anions."], "against_photoemission": "This very pair wasn't compared. In the check's HfO₂ on multilayer MoS₂, the barrier for holes is 0.19 eV above the median of 2 series of measurements (whose values span 0.2 eV). Nitrogen moves the valence edge, and this design may miss by another amount.", "this_stack": {"electron_barrier_ev": 1.105, "hole_barrier_ev": 0.787, "r2scan_gap_at_one_k_point_ev": 1.929}, "mean_of_all_stacks": {"electron_barrier_ev": 1.289, "hole_barrier_ev": 0.604, "percent_with_a_gap": 100.0}, "partly_crystallised": false, "strongest_bragg_peak_of_the_cations": 0.285, "closest_pair_across_without_hydrogen": {"atoms": "S–O", "angstrom": 2.9}, "hydrogens_on_no_anion": 0, "oxygens_with_two_or_more_hydrogens": 0, "quench_ps": 14.1, "structure_from_learned_potential": {"lattice_angstrom": [[11.0, 0.0, 0.0], [-5.5, 9.526, 0.0], [0.0, 0.0, 26.224]], "sites_fractional": [["Mo", 0.1648, 0.6657, 0.0512], ["S", 0.8321, 0.3326, 0.9908], ["S", 0.831, 0.3313, 0.1097], ["Mo", 0.3314, 0.9992, 0.0513], ["S", 0.9985, 0.6668, 0.9923], ["S", 0.9985, 0.6652, 0.1108], ["Mo", 0.1653, 0.1661, 0.0517], ["S", 0.8343, 0.8341, 0.993], ["S", 0.8313, 0.8336, 0.1111], ["Mo", 0.3314, 0.4991, 0.0513], ["S", 0.9996, 0.1662, 0.992], ["S", 0.9979, 0.1666, 0.1104], ["Mo", 0.4975, 0.8321, 0.0501], ["S", 0.1656, 0.4997, 0.9919], ["S", 0.1646, 0.4994, 0.1104], ["Mo", 0.4977, 0.3319, 0.0515], ["S", 0.1645, 0.9993, 0.9924], ["S", 0.1656, 0.9999, 0.1111], ["Mo", 0.6652, 0.6663, 0.0516], ["S", 0.3315, 0.3325, 0.9923], ["S", 0.3319, 0.3334, 0.1109], ["Mo", 0.8317, 0.9998, 0.0511], ["S", 0.4975, 0.6645, 0.9919], ["S", 0.4979, 0.667, 0.1104], ["Mo", 0.6647, 0.1654, 0.05], ["S", 0.3303, 0.8324, 0.9915], ["S", 0.3321, 0.8326, 0.1102], ["Mo", 0.8323, 0.4987, 0.0511], ["S", 0.4969, 0.1659, 0.9918], ["S", 0.4992, 0.1655, 0.1102], ["Mo", 0.999, 0.8329, 0.0521], ["S", 0.6652, 0.4985, 0.9927], ["S", 0.6655, 0.4992, 0.1106], ["Mo", 0.9983, 0.3325, 0.0508], ["S", 0.6652, 0.9987, 0.9907], ["S", 0.663, 0.9982, 0.1084], ["N", 0.0575, 0.6962, 0.3791], ["O", 0.8946, 0.9052, 0.2577], ["Ta", 0.7862, 0.8164, 0.591], ["O", 0.4877, 0.2955, 0.4575], ["N", 0.7133, 0.0566, 0.2186], ["Hf", 0.9402, 0.0882, 0.7839], ["Hf", 0.8342, 0.7823, 0.7264], ["O", 0.7153, 0.9277, 0.5631], ["Hf", 0.9664, 0.5793, 0.6741], ["Hf", 0.6755, 0.4548, 0.768], ["Ta", 0.2215, 0.7801, 0.3378], ["O", 0.3477, 0.9808, 0.6821], ["Ta", 0.0877, 0.0601, 0.4097], ["O", 0.7096, 0.5777, 0.7015], ["Ta", 0.5064, 0.0771, 0.6375], ["O", 0.6798, 0.5784, 0.4083], ["O", 0.2824, 0.7963, 0.7753], ["Hf", 0.8706, 0.0968, 0.6412], ["O", 0.4781, 0.4012, 0.7735], ["O", 0.8823, 0.4781, 0.7389], ["O", 0.9479, 0.4747, 0.5415], ["O", 0.7654, 0.0815, 0.4855], ["N", 0.1862, 0.1296, 0.6828], ["O", 0.168, 0.5114, 0.8289], ["Ta", 0.9252, 0.0874, 0.525], ["O", 0.0994, 0.2506, 0.515], ["Hf", 0.588, 0.0075, 0.5315], ["O", 0.3407, 0.964, 0.3598], ["N", 0.3991, 0.4058, 0.6595], ["Ta", 0.4151, 0.5975, 0.3064], ["O", 0.6659, 0.8406, 0.4288], ["Hf", 0.1051, 0.6538, 0.4522], ["O", 0.8842, 0.2045, 0.5734], ["Ta", 0.1806, 0.9786, 0.7159], ["O", 0.0213, 0.7801, 0.6933], ["N", 0.5936, 0.042, 0.7643], ["O", 0.4352, 0.7141, 0.7015], ["O", 0.4628, 0.8056, 0.5014], ["O", 0.75, 0.9926, 0.3342], ["Hf", 0.6916, 0.1322, 0.8334], ["O", 0.0807, 0.4684, 0.4453], ["O", 0.2733, 0.6525, 0.3089], ["N", 0.307, 0.0863, 0.7702], ["Hf", 0.322, 0.2046, 0.3105], ["N", 0.3508, 0.1558, 0.2392], ["O", 0.4842, 0.6999, 0.8158], ["Hf", 0.681, 0.7754, 0.8326], ["N", 0.3719, 0.4044, 0.3126], ["O", 0.4595, 0.0592, 0.4916], ["O", 0.4767, 0.2569, 0.3617], ["O", 0.921, 0.1528, 0.7122], ["N", 0.7437, 0.8831, 0.7615], ["Hf", 0.4437, 0.1072, 0.417], ["N", 0.9056, 0.3531, 0.6563], ["N", 0.5553, 0.7182, 0.2642], ["N", 0.9755, 0.0234, 0.5861], ["O", 0.9349, 0.7712, 0.5664], ["N", 0.2459, 0.2559, 0.4078], ["O", 0.0107, 0.9456, 0.7582], ["N", 0.1434, 0.6017, 0.6303], ["O", 0.6253, 0.4307, 0.5526], ["Hf", 0.46, 0.4177, 0.3992], ["Ta", 0.0126, 0.403, 0.5988], ["Hf", 0.721, 0.9138, 0.2656], ["N", 0.4769, 0.0254, 0.8578], ["N", 0.1707, 0.768, 0.5179], ["O", 0.3638, 0.3399, 0.5477], ["O", 0.2024, 0.0006, 0.4467], ["Hf", 0.3087, 0.6259, 0.7795], ["Hf", 0.4693, 0.2269, 0.5333], ["N", 0.6738, 0.0767, 0.6645], ["Hf", 0.1111, 0.9176, 0.5215], ["O", 0.6089, 0.0907, 0.4049], ["O", 0.6853, 0.3037, 0.8074], ["N", 0.6955, 0.695, 0.5124], ["Ta", 0.4035, 0.9883, 0.7892], ["O", 0.1418, 0.3372, 0.6206], ["O", 0.6137, 0.1792, 0.5697], ["Hf", 0.8321, 0.5648, 0.5434], ["O", 0.6292, 0.3071, 0.6986], ["Hf", 0.288, 0.7322, 0.5727], ["N", 0.3716, 0.6055, 0.5807], ["Hf", 0.317, 0.5367, 0.6566], ["Hf", 0.2528, 0.2289, 0.6133], ["Hf", 0.7614, 0.052, 0.4041], ["O", 0.8354, 0.6354, 0.3135], ["Ta", 0.456, 0.7117, 0.4405], ["Hf", 0.9743, 0.8426, 0.3088], ["Hf", 0.7867, 0.2592, 0.7246], ["O", 0.8736, 0.2343, 0.7923], ["O", 0.1286, 0.0488, 0.3365], ["N", 0.3896, 0.5233, 0.4647], ["Ta", 0.7914, 0.764, 0.452], ["O", 0.305, 0.7288, 0.4149], ["O", 0.6827, 0.6922, 0.8969], ["O", 0.7619, 0.6606, 0.7945], ["O", 0.9186, 0.8663, 0.383], ["O", 0.2577, 0.0784, 0.5577], ["O", 0.2465, 0.4585, 0.731], ["O", 0.9012, 0.6454, 0.4626], ["O", 0.809, 0.3972, 0.3772], ["O", 0.9785, 0.1615, 0.4177], ["O", 0.481, 0.6313, 0.3744], ["N", 0.7935, 0.0014, 0.8526], ["O", 0.6362, 0.6274, 0.6074], ["O", 0.8233, 0.5363, 0.6208], ["Hf", 0.6009, 0.4349, 0.6446], ["Ta", 0.8432, 0.5696, 0.3784], ["Hf", 0.2927, 0.2952, 0.7422], ["O", 0.1401, 0.2225, 0.7932], ["N", 0.4455, 0.9186, 0.5952], ["Hf", 0.1717, 0.3576, 0.4527], ["O", 0.1401, 0.8242, 0.2841], ["N", 0.7746, 0.8733, 0.661], ["N", 0.9525, 0.9478, 0.4786], ["O", 0.4511, 0.2234, 0.6186], ["Hf", 0.6149, 0.8954, 0.7112], ["Hf", 0.4912, 0.5459, 0.5433], ["H", 0.6269, 0.0633, 0.2104], ["H", 0.7984, 0.1455, 0.206], ["H", 0.3176, 0.0565, 0.227], ["H", 0.3872, 0.2213, 0.2088], ["H", 0.1108, 0.4107, 0.8266], ["H", 0.689, 0.6361, 0.9236], ["H", 0.4314, 0.0292, 0.8909], ["H", 0.834, 0.0205, 0.8888]]}, "structure_after_r2scan": {"lattice_angstrom": [[11.0, 0.0, 0.0], [-5.5, 9.526, 0.0], [0.0, 0.0, 26.224]], "sites_fractional": [["Mo", 0.1333, 0.6383, 0.0495], ["S", 0.8006, 0.3051, 0.9898], ["S", 0.7999, 0.3043, 0.1091], ["Mo", 0.3002, 0.9715, 0.0496], ["S", 0.9664, 0.6392, 0.9904], ["S", 0.9672, 0.6378, 0.1096], ["Mo", 0.134, 0.1386, 0.0501], ["S", 0.8025, 0.8073, 0.9915], ["S", 0.8, 0.8058, 0.1102], ["Mo", 0.3006, 0.4718, 0.0495], ["S", 0.9674, 0.1384, 0.9904], ["S", 0.9672, 0.1391, 0.1097], ["Mo", 0.4661, 0.8041, 0.0486], ["S", 0.1337, 0.4717, 0.99], ["S", 0.134, 0.472, 0.1091], ["Mo", 0.467, 0.3053, 0.0498], ["S", 0.133, 0.9715, 0.9905], ["S", 0.1349, 0.9724, 0.1098], ["Mo", 0.6341, 0.6394, 0.0499], ["S", 0.3002, 0.3046, 0.9902], ["S", 0.3008, 0.3058, 0.1094], ["Mo", 0.8006, 0.9724, 0.0502], ["S", 0.4675, 0.6376, 0.9897], ["S", 0.4666, 0.639, 0.109], ["Mo", 0.6335, 0.138, 0.0493], ["S", 0.2991, 0.8047, 0.9895], ["S", 0.3007, 0.8047, 0.1088], ["Mo", 0.8005, 0.4717, 0.0498], ["S", 0.4666, 0.1386, 0.99], ["S", 0.4673, 0.1381, 0.1091], ["Mo", 0.9674, 0.8056, 0.0507], ["S", 0.634, 0.4722, 0.9906], ["S", 0.6338, 0.4721, 0.1094], ["Mo", 0.9672, 0.3051, 0.0497], ["S", 0.6345, 0.9719, 0.9895], ["S", 0.6309, 0.9695, 0.1081], ["N", 0.0625, 0.7036, 0.3795], ["O", 0.8982, 0.9054, 0.2575], ["Ta", 0.7937, 0.8216, 0.5902], ["O", 0.4851, 0.2974, 0.4549], ["N", 0.7245, 0.0714, 0.2193], ["Hf", 0.9494, 0.0964, 0.7852], ["Hf", 0.8467, 0.7904, 0.7289], ["O", 0.7284, 0.9511, 0.5707], ["Hf", 0.9675, 0.5806, 0.677], ["Hf", 0.6945, 0.4622, 0.7738], ["Ta", 0.225, 0.786, 0.3372], ["O", 0.3626, 0.9938, 0.6843], ["Ta", 0.094, 0.0668, 0.4097], ["O", 0.741, 0.586, 0.7037], ["Ta", 0.5159, 0.0848, 0.6365], ["O", 0.6842, 0.5866, 0.4126], ["O", 0.2945, 0.8109, 0.7724], ["Hf", 0.8704, 0.0978, 0.6387], ["O", 0.496, 0.4091, 0.7738], ["O", 0.8935, 0.478, 0.7424], ["O", 0.9788, 0.4872, 0.5425], ["O", 0.7692, 0.0782, 0.4859], ["N", 0.1954, 0.1376, 0.6824], ["O", 0.1587, 0.5335, 0.8255], ["Ta", 0.9357, 0.0977, 0.5241], ["O", 0.117, 0.2555, 0.5144], ["Hf", 0.5914, 0.0087, 0.531], ["O", 0.3412, 0.9712, 0.3591], ["N", 0.412, 0.4145, 0.6647], ["Ta", 0.4193, 0.6041, 0.3049], ["O", 0.6701, 0.8449, 0.4264], ["Hf", 0.1171, 0.6679, 0.4526], ["O", 0.9062, 0.2189, 0.5728], ["Ta", 0.189, 0.987, 0.7158], ["O", 0.033, 0.7861, 0.6942], ["N", 0.6122, 0.0603, 0.7642], ["O", 0.4474, 0.7248, 0.7044], ["O", 0.468, 0.805, 0.5022], ["O", 0.7689, 0.0064, 0.3332], ["Hf", 0.701, 0.1435, 0.8351], ["O", 0.0929, 0.4822, 0.4465], ["O", 0.2769, 0.6583, 0.3084], ["N", 0.3159, 0.0986, 0.7699], ["Hf", 0.3234, 0.2108, 0.3107], ["N", 0.3536, 0.1534, 0.2411], ["O", 0.4859, 0.7082, 0.8193], ["Hf", 0.684, 0.7806, 0.8343], ["N", 0.3831, 0.4135, 0.3093], ["O", 0.4743, 0.0713, 0.4901], ["O", 0.4812, 0.2632, 0.3601], ["O", 0.9138, 0.1414, 0.7125], ["N", 0.7508, 0.8852, 0.7638], ["Hf", 0.4497, 0.1134, 0.4157], ["N", 0.9185, 0.3556, 0.6582], ["N", 0.5631, 0.731, 0.2645], ["N", 0.9816, 0.0217, 0.5833], ["O", 0.9424, 0.7756, 0.5675], ["N", 0.2494, 0.2663, 0.4041], ["O", 0.0216, 0.9551, 0.7588], ["N", 0.1527, 0.6107, 0.634], ["O", 0.6582, 0.4398, 0.5343], ["Hf", 0.4664, 0.4233, 0.3983], ["Ta", 0.033, 0.4139, 0.6021], ["Hf", 0.7303, 0.9241, 0.265], ["N", 0.4822, 0.0324, 0.8547], ["N", 0.1787, 0.782, 0.5186], ["O", 0.3926, 0.3597, 0.5512], ["O", 0.2128, 0.015, 0.4473], ["Hf", 0.3145, 0.6377, 0.7802], ["Hf", 0.4915, 0.244, 0.5312], ["N", 0.6791, 0.0803, 0.6635], ["Hf", 0.1215, 0.9328, 0.5241], ["O", 0.6111, 0.0881, 0.403], ["O", 0.7019, 0.3239, 0.821], ["N", 0.7038, 0.7287, 0.5153], ["Ta", 0.4171, 0.0024, 0.7855], ["O", 0.162, 0.348, 0.6213], ["O", 0.6249, 0.1814, 0.5695], ["Hf", 0.8566, 0.57, 0.5442], ["O", 0.6419, 0.3142, 0.7044], ["Hf", 0.2915, 0.7374, 0.5738], ["N", 0.3827, 0.6164, 0.5836], ["Hf", 0.332, 0.5477, 0.66], ["Hf", 0.2743, 0.2427, 0.6146], ["Hf", 0.7674, 0.0569, 0.4037], ["O", 0.8343, 0.6374, 0.317], ["Ta", 0.4621, 0.7186, 0.439], ["Hf", 0.9751, 0.8441, 0.31], ["Hf", 0.7976, 0.2609, 0.724], ["O", 0.8831, 0.2427, 0.7933], ["O", 0.1304, 0.0515, 0.3366], ["N", 0.3962, 0.5303, 0.4645], ["Ta", 0.7999, 0.7749, 0.4537], ["O", 0.3144, 0.744, 0.4142], ["O", 0.6773, 0.6751, 0.8952], ["O", 0.7733, 0.6692, 0.7965], ["O", 0.921, 0.8724, 0.3844], ["O", 0.2747, 0.0932, 0.5593], ["O", 0.2594, 0.4694, 0.7333], ["O", 0.9107, 0.6568, 0.4632], ["O", 0.8099, 0.403, 0.3821], ["O", 0.9843, 0.1686, 0.4203], ["O", 0.4807, 0.6319, 0.3736], ["N", 0.8005, 0.0066, 0.8542], ["O", 0.6483, 0.6197, 0.6047], ["O", 0.8287, 0.5282, 0.6204], ["Hf", 0.6129, 0.4452, 0.651], ["Ta", 0.8474, 0.5768, 0.3823], ["Hf", 0.3077, 0.3025, 0.7436], ["O", 0.1482, 0.23, 0.7921], ["N", 0.4458, 0.9247, 0.5946], ["Hf", 0.1775, 0.365, 0.4519], ["O", 0.1393, 0.8257, 0.284], ["N", 0.7781, 0.8716, 0.6615], ["N", 0.9641, 0.957, 0.4779], ["O", 0.4775, 0.2437, 0.6188], ["Hf", 0.6286, 0.9036, 0.7123], ["Hf", 0.5005, 0.5639, 0.5422], ["H", 0.639, 0.0625, 0.2014], ["H", 0.7978, 0.1748, 0.2203], ["H", 0.3105, 0.0526, 0.229], ["H", 0.4144, 0.2182, 0.2128], ["H", 0.0716, 0.4474, 0.8196], ["H", 0.7089, 0.616, 0.9099], ["H", 0.439, 0.0508, 0.8859], ["H", 0.8429, 0.0269, 0.8901]]}, "definitions": "The barrier for holes is the channel's valence edge less the insulator's, and that for electrons is the insulator's conduction edge less the channel's. By our own rule, the glass's valence edge passes over one filled level for every 20 anions, which in oxides usually puts it 0.2 to 0.7 eV under the highest, and with nitrogen can put it further. Its conduction edge passes over up to as many empty levels that are spread over fewer than ten atoms.", "run_times": ["r²SCAN and HSE06 on the channel in our DFT code, 2 runs (3 to 12 atoms): 8 to 30 s each on 16 vCPUs (AMD EPYC, Intel Xeon).", "melt, quench and vibrations of the glass with PET-MAD, 6 runs (106 atoms): 1,118 to 2,559 s each on 4 vCPUs (AMD EPYC, Intel Xeon).", "r²SCAN relaxation of the glass in our DFT code, 6 runs (106 atoms): 169 to 480 s each on 16 vCPUs (AMD EPYC).", "levels of the glass in our DFT code, once with HSE06 and twice with dielectric-dependent PBE0, 6 runs (106 atoms): 411 to 628 s each on 16 vCPUs (AMD EPYC).", "melt and quench of the film with PET-MAD, 16 runs (126 atoms): 1,849 to 2,715 s each on 4 vCPUs (AMD EPYC).", "relaxation of the sheet on the film with PET-MAD and D3, 16 runs (162 atoms): 341 to 681 s each on 4 vCPUs (AMD EPYC, Intel Xeon).", "r²SCAN+rVV10 relaxation of the stack in our DFT code, 16 runs (162 atoms): 91 to 191 s each on 16 vCPUs (AMD EPYC)."]}